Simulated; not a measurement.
{"formula": "CaSn2F11", "space_group": "Ibam", "property": "orbital make-up of the electronic states", "method": {"name": "r²SCAN, with Löwdin's projections of the states", "program": "our DFT code", "known_error": "In our tests on 61 crystals, our DFT code and VASP agreed within 0.05 eV on a centre and 1 point on a share nine times in ten, but another choice of orbitals often changes a share by 10 to 60% of itself, and typically moves a centre by 0.1 eV, or by 0.3 for an early metal's d and 0.7 for a metal's p."}, "notes": ["Our DFT code projects the states on free atoms' orbitals, made orthogonal by Löwdin's method, and our own script averages over energy, so counts and shares are approximate.", "A shell's centre is the mean energy of the middle 80% of its filled states, over all its element's atoms, and its marks are the means around their 10% and 90% points. Its count includes its share of the bonds, so a formally empty shell has one too.", "What a shell has below the lowest energy that is counted, as in the 2s bands of N, O and F, is left out, so its count can be short.", "Energies are from the valence-band top, and states are counted down to −12 eV, or −17 for Sn 5s. A shell may have gaps between its marks, so its centre is a mean and needn't be a level. Weight in a distant band can pull a mark far out, and the centre too.", "The shares of the highest filled and the lowest empty state are means over any states that are degenerate with them. Those within 0.3 eV can differ, since a flatter band nearby can outweigh that state.", "The rest of the states lies in shells that aren't named, such as most elements' outer s, or in no orbital, as between the atoms. Most metals' empty p shells aren't projected on, so their neighbours' counts and shares take in part of that weight.", "The empty d shell of Ca is projected on for the shares, and not for the counts.", "The d shell of Ca is wide enough to take in part of the neighbours' states, so its weight in the filled states can be too high.", "These states are calculated without spin–orbit coupling, which would split Sn 5p.", "The remaining notes are on the crystal's structure and ground state.", "Where the moments lie on non-metals, the gap in r²SCAN can be far narrower than a hybrid functional's.", "r²SCAN can choose the wrong magnetic order, or give one to a crystal that really has none."], "caution": "The crystal's structure or ground state is in some doubt; see the notes after the results.", "values": {"filled_shells": {"Sn 5s": {"electrons_per_atom": 0.5, "centre_eV": -5.94, "lower_mark_eV": -6.6, "upper_mark_eV": -3.8}, "Sn 5p": {"electrons_per_atom": 0.6, "centre_eV": -3.35, "lower_mark_eV": -5.5, "upper_mark_eV": -1.4}, "F 2p": {"electrons_per_atom": 5.6, "centre_eV": -1.69, "lower_mark_eV": -4.1, "upper_mark_eV": -0.5}}, "shares_within_0.3_eV_of_the_valence_band_top_percent": {"F 2p": 99}, "shares_within_0.3_eV_of_the_conduction_band_bottom_percent": {"F 2p": 97, "Sn 5p": 1, "the rest": 2}, "shares_of_the_highest_filled_state_percent": {"F 2p": 100}, "shares_of_the_lowest_empty_state_percent": {"F 2p": 97, "Sn 5s": 1, "the rest": 2}, "other_spins_edge_below_the_valence_band_top_eV": 0.0, "other_spins_edge_above_the_conduction_band_bottom_eV": 2.82, "top_and_bottom_have_opposite_spins": false}, "structure": {"cell": {"a": 7.785, "b": 10.819, "c": 10.763}, "sites": [["Ca", "4a", 0, 0, 0.25], ["Sn", "8j", 0.2446, 0.2522, 0], ["F", "4d", 0.5, 0, 0], ["F", "8j", 0.0063, 0.6929, 0], ["F", "16k", 0.1773, 0.1326, 0.1257], ["F", "16k", 0.187, 0.1289, 0.3742]], "relaxed_in": "r²SCAN", "starting_structure": "a calculated one from the Alexandria database"}, "ground_state": {"method": "r²SCAN", "program": "our DFT code", "energy_above_hull_meV_per_atom": 64, "magnetic_order": "ferromagnetic", "kind_of_order_is_decided_in_this_method": false}, "notes_on_the_results": {"notes": ["The remaining notes are on the crystal's structure and ground state.", "The crystal's relaxation moved far from the starting structure.", "The crystal's structure is within 0.1 Å of space group Cmmm.", "The magnetic order is undecided, since the lowest states are too close to rank with confidence."]}, "run_times": {"this_property": ["Our DFT code, r²SCAN single point with density of states, 2 runs (28 atoms, 4×4×4 k-mesh, 9×9×9 k-mesh for the density of states, spin-polarised): 2.4 to 3.1 min each on 16 vCPUs (AMD EPYC).", "Of these, the runs added for the analysis of the shells (methods run: r²SCAN) used 49 vCPU-minutes.", "Of these, the runs added for the analysis of the band edges (methods run: r²SCAN) used 38 vCPU-minutes.", "A calculation may also rest on runs that weren't added for it."]}}